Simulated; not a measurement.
{"step": "C2H4* + O* → CH2CH* + OH*", "face": "Rh(111)", "about": "Part of a network of reactions for the thermal atomic layer deposition of Rh on itself. The slab was cut from the crystal at rev-vdW-DF2's lattice (a = 3.811 Å), and is 6.6 Å thick, with its lowest 50% of atoms held. In rev-vdW-DF2's tests of this slab with Cl, CO and an adatom, a finer k-mesh than the energies' moved an energy of adsorption by up to 0.01 eV (0.6%), a wider cell (where the site was the same) by 0.04 eV (2.1%), and more held layers by 0.06 eV (3.0%), where the percentages are of those energies' mean size. The clean slab has no moment in rev-vdW-DF2, but r²SCAN+rVV10 has a magnetic state that is 3 meV an atom lower, which isn't used.", "method": "Plane-wave PAW DFT in our DFT code. rev-vdW-DF2 made the structures and vibrations, from starts that learned potentials proposed, and r²SCAN+rVV10, optB88-vdW and RPBE are single points on those structures. optB88-vdW is close kin to rev-vdW-DF2, so their agreement shows little, and RPBE has no dispersion, so it binds large fragments too weakly. A star marks what is adsorbed. Each fragment is alone in its cell on a clean face, where a film that grows is crowded and rough. Energies are electronic, with no zero-point energy unless they say so. The slab is Rh64, with its lowest 32 atoms held, in a cell of 1.01 nm² by 22.5 Å, with a dipole correction. Its k-mesh is 2×2 shifted for structures and 3×3 shifted for energies, which are extrapolated from a Gaussian smearing of 0.2 eV. Each energy had a search for lower electronic states. rev-vdW-DF2's also tested for a magnet, and the other methods have spin only where it found one. Wavenumbers are with the slab held still, so by the reduced mass the stretch of a bond to one of its atoms is too low, by up to about half where that atom is much the lighter. Reactants and products are each at their lowest found, and apart, from runs that aren't among those timed here. Atoms count as bonded within 1.22 times the sum of their covalent radii plus 0.1 Å, and hollows of different stacking aren't told apart.", "search": "The learned potential PET-MAD began 18 scans and 40 guesses with the bonds half made, and refined the lowest, which it also tried at 24 other places. Another learned potential climbed from 32 copies of the lowest tops. DFT tried 4 of the lowest paths, and a lower one may exist. Moves between sites and conformers are taken to be faster than the step. One calculator jumped between all these structures, which is the likely cause of any warning on its trajectory's energy.", "known_errors": ["Against 15 barriers of small molecules on Ru, Rh, Ir and NiAl, derived from measurements (three are those of functionals that match molecular beams, one of them RPBE), the mean absolute error was 0.41 eV (46% of the mean size) in rev-vdW-DF2, 0.50 (55%) in r²SCAN+rVV10, 0.35 (39%) in optB88-vdW and 0.16 (18%) in RPBE. On average rev-vdW-DF2 put the 7 from the gas 0.56 eV (77%) too low, the 5 splittings on the surface 0.29 eV (31%) too low and the 3 recombinations 0.28 eV (22%) too high. In rev-vdW-DF2, 29 differences between them of over 0.2 eV (0.87 on average) were 58% off, and 86% had the right sign. So rev-vdW-DF2 missed our pass mark (0.2 eV and 25%, with differences under 50% off and 85% right in sign). RPBE met it. Trends between faces are barely tested. No measured case had a halogen, a precursor or a large ligand, or was on Mo or a silicide.", "A random 162 steps were searched again on PET-MAD alone, about three times as hard and from another seed. In rev-vdW-DF2 its top was over 0.1 eV lower (about 14% of a typical barrier) in 24, and that much higher in 11. Only 10 of the lower ones were converged saddles that lead to the products, and those were at most 0.5 eV lower.", "As a test of the program alone, VASP made r²SCAN+rVV10 single points on the same structures for 1099 steps of smaller fragments without spin. Its barriers differed from our DFT code's by a mean 0.004 eV (0.6% of their mean size), and by at most 0.03."], "outcome": "The top is a saddle that was converged on DFT's forces, with a negative curvature along its mode. DFT relaxations from its two sides gave the structures before and after it. Those could stop at 0.05 eV/Å, so either may be a shelf and no true minimum.", "top_above_the_reactants_eV": {"rev-vdW-DF2": 1.38, "r²SCAN+rVV10": 1.41, "optB88-vdW": 1.53, "RPBE": 1.59, "range": "0.21 eV, 14% of their mean size (0.15 eV without RPBE)"}, "reaction_energy_eV": {"rev-vdW-DF2": 0.21, "r²SCAN+rVV10": 0.11, "optB88-vdW": 0.33, "RPBE": 0.42, "range": "0.31 eV, 116% of their mean size (0.22 eV without RPBE)", "signs": "agree"}, "rates": {"about": "By transition-state theory, at kT/h over the highest in free energy of the top and the two sides, with no tunnelling, diffusion or count of equivalent paths. Where two fragments meet, a constant is per site, and is to be multiplied by both coverages. The adsorbate's atoms vibrate harmonically on a rigid slab, with imaginary modes and those under 50 cm⁻¹ raised to that, which understates the entropy of what is loosely bound.", "°C": [200, 300, 400], "forward": {"rev-vdW-DF2_zero_point_change_to_the_top_eV": -0.21, "rev-vdW-DF2_prefactor_over_the_top_at_300_°C_per_s": "1.8e+12", "log10_rate_constant_per_s": {"rev-vdW-DF2": [-0.2, 2.0, 3.6], "r²SCAN+rVV10": [-0.6, 1.7, 3.3], "optB88-vdW": [-1.8, 0.7, 2.5], "RPBE": [-2.5, 0.2, 2.0], "range": [2.3, 1.8, 1.6], "range_without_RPBE": [1.6, 1.3, 1.1]}}, "backward": {"rev-vdW-DF2_zero_point_change_to_the_top_eV": -0.13, "rev-vdW-DF2_prefactor_over_the_top_at_300_°C_per_s": "5.5e+12", "log10_rate_constant_per_s": {"rev-vdW-DF2": [1.7, 3.6, 5.0], "r²SCAN+rVV10": [0.2, 2.4, 4.0], "optB88-vdW": [1.3, 3.4, 4.8], "RPBE": [1.6, 3.6, 5.0], "range": [1.5, 1.2, 1.0], "range_without_RPBE": [1.5, 1.2, 1.0]}}}, "in_rev-vdW-DF2": {"apart": {"C2H4*": "C to 1 Rh (×2)", "O*": "O to 3 Rh", "CH2CH*": "C to 3 Rh; H to 1 Rh; C to 1 Rh", "OH*": "O to 3 Rh"}, "along_the_path": {"before": {"eV_against_the_top_on_the_structures_mesh": -1.34, "parting_C4–H6_Å": 1.09, "forming_H6–O7_Å": 3.08, "bonded": "C to 1 Rh (×2); O to 3 Rh"}, "top": {"eV_against_the_top_on_the_structures_mesh": 0.0, "parting_C4–H6_Å": 1.44, "forming_H6–O7_Å": 1.27, "bonded": "C to 1 Rh; C to 3 Rh; H to 1 Rh (×2); O to 3 Rh"}, "after": {"eV_against_the_top_on_the_structures_mesh": -1.03, "parting_C4–H6_Å": 2.73, "forming_H6–O7_Å": 0.98, "bonded": "C to 1 Rh; C to 3 Rh; H to 1 Rh; O to 2 Rh"}}, "at_the_top": {"bonds_to_the_slab_Å": {"C1–Rh(s)": [2.13], "C4–Rh(s)": [2.15, 2.28, 2.31], "H5–Rh(s)": [1.96], "H6–Rh(s)": [1.97], "O7–Rh(s)": [2.02, 2.13, 2.21]}, "own_bonds_Å": {"C1–H2": 1.1, "C1–H3": 1.09, "C1–C4": 1.43, "C4–H5": 1.15}, "bader_charge_e": -0.79, "bader_charges_e": {"C1": -0.08, "H2": 0.05, "H3": 0.05, "C4": -0.39, "H5": 0.04, "H6": 0.4, "O7": -0.86}, "work_function_eV": {"clean": 5.43, "with_it": 5.06}, "d_band_centre_of_the_bonded_atoms_when_clean_eV": -1.77, "largest_move_of_a_slab_atom_Å": 0.12, "wavenumbers_cm-1": "1650i 120 174 261 273 334 387 403 453 633 719 903 923 1064 1142 1187 1303 1409 2443 2988 3067", "structure_Å": "C1 0.00 0.00 2.19; H2 -0.83 -0.43 2.77; H3 0.99 -0.32 2.52; C4 -0.14 1.32 1.65; H5 -1.11 1.87 1.93; H6 0.65 2.50 1.87; O7 1.03 3.64 1.45; Rh(s) -0.22 -0.41 0.11; Rh(s) -1.63 1.98 0.05; Rh(s) 1.16 1.93 0.05; Rh(s) 2.50 4.32 0.06; Rh(s) -0.25 4.36 0.06"}}, "run_times": ["a search for a fragment's poses with the learned potential PET-MAD (70 atoms): 97 s on 16 vCPUs (AMD EPYC).", "a search for a step's saddles with the learned potential PET-MAD (71 atoms): 1,204 s on 16 vCPUs (AMD EPYC).", "rev-vdW-DF2 search for a saddle and its ends in our DFT code, with the learned potential PET-MAD choosing the steps, 2 runs (71 atoms): 304 to 516 s each on 16 vCPUs (AMD EPYC).", "rev-vdW-DF2 relaxation of a slab in our DFT code (64 atoms): 27 s on 16 vCPUs (AMD EPYC).", "rev-vdW-DF2 single point on a slab in our DFT code, with a search for lower electronic states, 3 runs (64 to 71 atoms): 21 to 254 s each on 16 vCPUs (AMD EPYC).", "r²SCAN+rVV10 single point on a slab in our DFT code, with a search for lower electronic states, 2 runs (64 to 71 atoms): 103 to 157 s each on 16 vCPUs (AMD EPYC).", "optB88-vdW single point on a slab in our DFT code, with a search for lower electronic states, 2 runs (64 to 71 atoms): 43 to 52 s each on 16 vCPUs (AMD EPYC).", "RPBE single point on a slab in our DFT code, with a search for lower electronic states, 2 runs (64 to 71 atoms): 26 to 34 s each on 16 vCPUs (AMD EPYC).", "searches for saddles and their ends with a learned potential, and not DFT (71 atoms): 16 s on one shared H100.", "rev-vdW-DF2 force constants of an adsorbate by finite differences in our DFT code, 2 runs (71 atoms): 182 to 282 s each on 16 vCPUs (AMD EPYC)."]}